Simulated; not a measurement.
{"material": "amorphous Ti₀.₇Si₀.₃O₂ on GaN", "family": "amorphous insulators on GaN and silicon carbide", "design": {"channel": "GaN", "host": "Ti", "guest": "Si", "share": 0.3, "nitrogen": 0}, "what": "band alignment of amorphous Ti₀.₇Si₀.₃O₂ on GaN(0001)", "method": "The line-up is the mean of 10 stacks in r²SCAN, and the insulator's edges are the median of 6 vibrating cells in dielectric-dependent PBE0. All were quenched with the learned potential PET-MAD. The channel's edges are HSE06's, with spin–orbit coupling. The code is our DFT code, but for the channel's lattice and spin–orbit shift and the permittivity, which are VASP's. The interfaces are abrupt, with no interlayer. A stack has a gap if r²SCAN gives it over 0.3 eV at its one k-point. The others are averaged in, and the barriers are unsound if they are the majority. VASP is version 6.6.1, in our patched build r9 for the channel, and our patched build r10 for the permittivity. Stacks and cells of the glass are tested by their structures, with limits of our own, and those that fail are left out of the means. A stack fails if no chain of bonds leads through its insulator, if it holds a molecule of N₂, or if it partly crystallised. A cell of the glass fails for either of the last two reasons, and also counts as partly crystallised if neighbouring cations' bond-order vectors q₆ overlap by over 0.5 on average. One with a bond between two anions is also run in r²SCAN on 2×2×2 k-points, and fails unless it has a gap of at least 0.5 eV there. Any that fail several tests are counted under only one. The method's own check against measurements was made without these tests. In 5 of the 6 cells of the glass that count, the conduction edge passes over a different number of empty levels in the snapshot than at rest, so its shift with the vibrations is partly a change of level. PET-MAD gives forces in two ways, as the gradient of its energy and by a quicker direct prediction, which needn't agree with it. The glass alone was quenched with the gradient. The stacks, and the glasses in the method's own check against measurements, were quenched with the direct forces. On average, the middles of the stacks' films are 102% as dense as the glass. The optical permittivity is from r²SCAN in VASP.", "check_against_measurements": {"summary": "Barriers for holes were compared with 18 photoemission values from three groups, mostly of simple oxides on GaN. A change of insulator within one group's values was 0.63 eV off, against 1.03 eV for predicting no change, but among the metal oxides alone it was hardly better than predicting no change. Barriers for electrons failed the same check (1.6 eV off, no better than no change), and oxynitrides, the interface's own dipole and the other properties are unchecked.", "properties": {"barrier for holes": {"bar": "missed, with an error in a change of 0.63 eV, where 0.5 was allowed and predicting no change gives 1.03", "least_change_taken_as_resolved": "0.65 eV"}}, "failed": {"barrier for electrons": "an error in a change of 1.63 eV, against a bar of 0.50 and 1.60 for predicting no change"}}, "known_limit": "Against 12 measured cases on GaN and SiC, ten of this method's conduction edges were within about 0.8 eV, as often high as low. MgO's was about 3 eV too low, and that of an oxide of Al and Ti 1.5 eV too high. So a change in the barrier for electrons between insulators was no better than predicting none.", "caveats": ["By our own rule, a cell is partly crystallised if its cations' strongest Bragg peak is over half a perfect crystal's. Glassy ones have 0.15 to 0.4 of it, and some lie between.", "The hybrid's gaps of these glasses can miss those of real films by about 2 eV either way. Silica's is 9.9 eV against a measured 8.9 (Afanas'ev and Stesmans, 2000), and MgO's barriers on GaN are 2.3 eV for holes and 0.1 for electrons, against a measured 1.2 and 2.8 (Supardan and colleagues, 2019)."], "against_photoemission": "This very pair wasn't compared. In the check's TiO₂ on GaN, the insulator's conduction edge over the channel's valence edge is 0.53 eV above one group's measured value, and the barrier for holes is 0.34 eV above one group's measured value. This design may miss by another amount.", "percent_of_stacks_with_a_gap": 100.0, "channel_gap_ev": 3.154, "values": {"electron_barrier_ev": 1.323, "hole_barrier_ev": 1.494, "insulator_gap_ev": 5.971, "density_g_cm3": 2.544, "optical_permittivity": 3.26}, "standard_errors_of_sampling": {"electron_barrier_ev": 0.143, "hole_barrier_ev": 0.135, "insulator_gap_ev": 0.158, "density_g_cm3": 0.046, "optical_permittivity": 0.069}, "tests_of_the_structures": {"stacks": {"calculated": 10, "passed": 10}, "cells_of_the_glass": {"calculated": 6, "passed": 6}}, "definitions": "The barrier for holes is the channel's valence edge less the insulator's, and that for electrons is the insulator's conduction edge less the channel's. By our own rule, the glass's valence edge passes over one filled level for every 20 anions, which in oxides usually puts it 0.2 to 0.7 eV under the highest, and with nitrogen can put it further. Its conduction edge passes over up to as many empty levels that are spread over fewer than ten atoms.", "run_times": ["r²SCAN and HSE06 on the channel's crystal in our DFT code (4 atoms): 11 s on 16 vCPUs (Intel Xeon).", "melt and quench of the insulator on the channel with PET-MAD, 10 runs (288 atoms): 928 to 2,780 s each on 16 vCPUs (AMD EPYC, Intel Xeon).", "r²SCAN relaxation of the stack in our DFT code, 10 runs (378 atoms): 370 to 605 s each on 16 vCPUs (AMD EPYC, Intel Xeon).", "melt, quench and vibrations of the glass with PET-MAD, on its energy's gradient, 6 runs (108 atoms): 2,874 to 3,163 s each on 4 vCPUs (Intel Xeon).", "r²SCAN relaxation of the glass in our DFT code, 6 runs (108 atoms): 190 to 304 s each on 16 vCPUs (AMD EPYC).", "levels of the glass in our DFT code, once with HSE06 and twice with dielectric-dependent PBE0, 6 runs (108 atoms): 334 to 1,108 s each on 16 vCPUs (AMD EPYC, Intel Xeon)."]}